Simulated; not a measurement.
{"formula": "Sm2Cr2C3", "space_group": "C2/m", "property": "surface energy and work function", "of": {"face": "(1 0 0)", "terminations": ["Sm, with Cr at 0.55 Å beneath it as cut", "C, with Sm at 1.03 Å beneath it as cut"]}, "method": {"name": "r²SCAN on a slab", "program": "our DFT code", "known_error": "In our r²SCAN tests on four faces of Fe and Ni, work functions were 0.25 to 1.0 eV too low, and Fe's mean surface energy matched measurement; other magnets' are untested."}, "notes": ["The slab was started in the crystal's magnetic order, and no other was tried at the face.", "The surface stress is rough: in our test on one face of a metal, it went from 0.8 to 1.9 N/m with the mesh and the thickness.", "The moments are sizes, for each element's outermost atoms, however deep those lie. Each is within a sphere whose radius is about 0.4 of its atom's shortest bond, so a change in that bond at the face changes the value by that alone.", "The cut breaks 20.3 Sm–C (2.53 to 3.12 Å), 20.3 Sm–Cr (3.18 Å), 10.1 Sm–Sm (3.33 to 3.69 Å) and 5.1 Cr–C (1.88 Å) bonds per nm², for the two new faces together.", "The slab's two sides differ, so its energy and stress are their means, and any pair of numbers is in the order of the terminations.", "The slab is bare and stoichiometric. A learned potential (PET-OMat) chose its cut and starting positions, from which r²SCAN relaxed it, with its middle held. A reconstruction may have been missed, and no other thickness was tried.", "The remaining notes are on the crystal's structure and ground state.", "Sm is calculated as trivalent, with its 4f electrons held in the core, so their moment and levels are left out. Its PAW file is pslibrary's, regenerated with an added f projector that was set by agreement with VASP.", "r²SCAN puts the magnetic metals Cr, Fe and Co too low in energy beside many of their compounds, so one that has been made can seem unstable, most of all where that element is among its competing phases.", "r²SCAN can give a metal moments that are too large, or that the real one lacks, and can choose the wrong order."], "caution": "Some of these results are doubtful; see the notes after them.", "structure": {"cell": {"a": 10.396, "b": 3.475, "c": 5.672, "beta": 105.15}, "sites": [["Sm", "4i", 0.3973, 0, 0.6812], ["Cr", "4i", 0.1578, 0, 0.896], ["C", "2a", 0, 0, 0], ["C", "4i", 0.2929, 0, 0.2177]], "relaxed_in": "r²SCAN", "starting_structure": "a calculated one from the Materials Project", "slab": {"atoms": 42, "thickness_A": 15.1, "surface_cell": {"a": 3.48, "b": 11.34, "gamma": 90.0}}}, "values": {"mean_surface_energy_J_per_m2": 1.93, "work_function_eV": [3.24, 3.99], "mean_tensile_surface_stress_averaged_over_directions_N_per_m": 1.0, "outer_atoms_move_out_from_slab_middle_A": [{"Sm": -0.09}, {"C": -0.25}], "moment_within_spheres_of_topmost_atoms_μB": [{"Cr": 2.36}, {"Cr": 0.26}], "their_moment_within_spheres_in_the_crystal_μB": [{"Cr": 0.79}, {"Cr": 0.79}]}, "ground_state": {"method": "r²SCAN", "program": "our DFT code", "energy_above_hull_meV_per_atom": 10, "magnetic_order_without_4f_moments": "antiferromagnetic"}, "notes_on_the_results": {"notes": ["Those differ slightly, which adds to the error of any difference between the runs, and can by itself fail a check.", "Another cut of this face gives 1.91 J/m²."]}, "run_times": {"this_property": ["The learned potential PET-OMat, first guess at the structure, which DFT may not use (14 atoms): 11 s on 4 vCPUs (Intel Xeon).", "The learned potential PET-OMat, screening and relaxations of candidate slabs, 3 runs (at most 96 atoms): from 81 s (1 face) to 4.9 min (14 faces) on 16 vCPUs (AMD EPYC), summing to 8.1 min.", "Our DFT code, r²SCAN relaxation in a fixed cell, 3 runs (44 k-points, spin-polarised, cell with vacuum): from 1.9 min (28 atoms, 7 steps) to 8.0 min (42 atoms, 8 steps) on 16 vCPUs, summing to 15 min.", "Our DFT code, r²SCAN single point, 7 runs (spin-polarised): from 71 s (14 atoms, 1,024 k-points) to 11 min (28 atoms, 128 k-points, cell with vacuum) on 16 vCPUs (Intel Xeon), summing to 36 min.", "Our DFT code, r²SCAN relaxation in a fixed cell (28 atoms, 66 k-points, spin-polarised, cell with vacuum, 6 steps): 28 min on 16 vCPUs (Intel Xeon).", "Together these used 23 vCPU-hours.", "These runs were for 4 cuts of its faces together."]}}